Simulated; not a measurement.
{"formula": "Ag2ZnF5", "space_group": "Cmcm", "property": "electric field gradients and quadrupole couplings", "method": {"name": "r²SCAN", "program": "dft", "known_error": "In our tests on 74 crystals, none a known magnet or with a U, 83 quadrupole couplings lay typically 10% from the measured ones, but small ones can be far off, and in four salts with nearly degenerate d orbitals Fe's Mössbauer splittings were mostly 1.6 to 3 times too large."}, "notes": ["The gradients are for atoms at rest. Vzz is the tensor's principal value of largest size. A coupling is the size of eQVzz/h, for the isotope's tabulated quadrupole moment Q (Stone, IAEA, INDC(NDS)-0833, 2021). A site's number counts its element's sites in the structure's order.", "The gradients are those of the magnetic state, whose order, uneven filling of the orbitals or slight distortion can give a site a gradient or an asymmetry that the structure's symmetry forbids. Where it makes a site's atoms differ, the largest is given. An NQR line leaves out the hyperfine field of that order, which would split it.", "The remaining notes are on the crystal's structure and ground state.", "Without a U, r²SCAN can turn an insulating oxide or halide with moments into a metal.", "r²SCAN can give a metal moments that are too large, or that the real one lacks, and can choose the wrong order."], "caution": "Some of these results are doubtful; see the notes after them.", "structure": {"cell": {"a": 4.317, "b": 10.899, "c": 10.53}, "sites": [["Ag", "8f", 0, 0.1466, 0.0831], ["Zn", "4c", 0, 0.8118, 0.25], ["F", "4c", 0, 0.2785, 0.25], ["F", "8f", 0, 0.0706, 0.6136], ["F", "8f", 0, 0.3227, 0.6101]], "relaxed_in": "r²SCAN", "starting_structure": "a calculated one from the Alexandria database"}, "values": {"sites": {"Ag": {"Vzz_1e21_V_per_m2": 7.12, "asymmetry": 0.81}, "Zn": {"Vzz_1e21_V_per_m2": 6.59, "asymmetry": 0.31, "Vzz_axis": "along a", "isotope": "67Zn", "quadrupole_coupling_size_MHz": 19.4, "highest_NQR_line_MHz": 5.73}, "F1": {"Vzz_1e21_V_per_m2": -2.85, "asymmetry": 0.47}, "F2": {"Vzz_1e21_V_per_m2": -7.81, "asymmetry": 0.72}, "F3": {"Vzz_1e21_V_per_m2": 9.29, "asymmetry": 0.87}}}, "ground_state": {"method": "r²SCAN", "program": "dft", "energy_above_hull_meV_per_atom": 74, "magnetic_order": "antiferromagnetic", "kind_of_order_is_decided_in_this_method": false}, "notes_on_the_results": {"notes": ["At Ag, F1, F2 and F3, a coarser mesh of k-points may change the gradient by up to a quarter, or by 0.04 × 10²¹ V/m² where it is small.", "Where the asymmetry is near 1, Vzz's sign and axis say little.", "The remaining notes are on the crystal's structure and ground state.", "Another structure of this formula, one from Alexandria in space group Cc, lies 36 meV per atom below the crystal.", "The magnetic order is undecided, since the lowest states are too close to rank with confidence."]}, "run_times": {"this_property": ["r²SCAN single point with electric field gradients, 2 runs (16 atoms, spin-polarised): 55 s (384 k-points) and 2.0 min (810 k-points) on 16 vCPUs (AMD EPYC)."]}}